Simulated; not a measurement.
{"material": "amorphous Ga₀.₈Zr₀.₂O₁.₆ on SiGe₃", "family": "amorphous insulators on silicon, germanium and other cubic channels", "design": {"channel": "SiGe3", "host": "Ga", "guest": "Zr", "share": 0.2, "nitrogen": 0}, "what": "one periodic stack of amorphous Ga₀.₈Zr₀.₂O₁.₆ and SiGe₃(001), with two interfaces", "formula": "Ga44Zr11Ge64O104Si24", "method": "A stack is periodic, with two abrupt interfaces on SiGe₃(001), and has no native oxide, interlayer, hydrogen or fixed charge. The insulator has just enough extra anions to take the electrons of the faces' cut bonds. The channel is an unstrained, ordered cell of eight atoms, and not a random alloy. The insulator was melted and quenched between the faces by the learned potential PET-MAD, with every mass set to 25 u, under restraints that keep the channel whole, its back bonds free of anions, the anions apart and the film unpolarised. Then r²SCAN relaxed it for up to about eight steps at one k-point, with the channel's inner planes held, and lined up the two sides by the potentials at their atoms. The insulator's edges are medians over 6 cells of the glass alone, which PET-MAD quenched and r²SCAN relaxed. They are from PBE0 with 1/ε∞ of exact exchange, in one snapshot of PET-MAD's zero-point and 300 K vibrations. The channel's edges are HSE06's at r²SCAN's lattice, with the valence edge raised as spin–orbit coupling raises r²SCAN's. The code is our DFT code, but for the channel's lattice and spin–orbit shift and the glass's ε∞, which are VASP's.", "check_against_measurements": {"summary": "This method failed its check, against internal photoemission from one group on 12 channels and photoemission from seven groups on silicon. Between channels, a change in the insulator's conduction edge over the channel's valence edge was 0.68 eV off (root mean square), where 0.5 was allowed and predicting no change gives 0.70. A change of insulator was 0.69 eV off for electrons, against 0.64, and 0.87 for holes, against 0.92. Without silica, both were about twice as far off as predicting no change. Against internal photoemission, the conduction edges of insulators other than silica lay 0.5 eV too low on silicon, on average, and 0.5 eV too high on germanium. Barriers for holes were 0.7 eV too high on average, and Al₂O₃'s and HfO₂'s on silicon 0.9 to 2.3 eV too high. Nine of the alloy channels weren't compared, SiGe among them. The channel's gap, which the barrier for electrons subtracts, is unchecked, as are the density, the permittivity and the bonds.", "properties": {}}, "caveats": ["The potential feels no long-range field, and it sets where the ions near the interface end up, and so the interface's dipole. Melting eight pairs again in r²SCAN moved their mean barriers by up to 0.7 eV, and the standard errors leave that out.", "A stack has a gap if r²SCAN gives it over 0.3 eV at its one k-point. The others are averaged in, and the mean is unsound if they are the majority.", "By our own rule, a cell is partly crystallised if its cations' strongest Bragg peak is over half a perfect crystal's. Glassy ones have 0.15 to 0.4 of it, and some lie between.", "The hybrid's gaps of these glasses can miss those of real films by about 2 eV either way. Silica's is 9.9 eV against a measured 8.9 (Afanas'ev and Stesmans, 2000)."], "this_stack": {"electron_barrier_ev": 0.592, "hole_barrier_ev": 3.717, "r2scan_gap_at_one_k_point_ev": 0.118}, "mean_of_all_stacks": {"electron_barrier_ev": 0.645, "hole_barrier_ev": 3.663, "percent_with_a_gap": 90.0}, "partly_crystallised": false, "strongest_bragg_peak_of_the_cations": 0.229, "mean_atom_of_the_channel_faces": {"bonds_to_insulator_anions": 2.062, "bonds_to_insulator_cations": 0.062, "bonds_along_the_face": 0.0, "share_with_under_four_bonds": 0.062}, "largest_force_left_ev_angstrom": 0.331, "quench_ps": 14.4, "structure_from_learned_potential": {"lattice_angstrom": [[11.229, 0.0, 0.0], [0.0, 11.229, 0.0], [0.0, 0.0, 34.129]], "sites_fractional": [["Ge", 0.9972, 0.9722, 0.4046], ["Ge", 0.2785, 0.2401, 0.4288], ["Ge", 0.9871, 0.4786, 0.4079], ["Ge", 0.2576, 0.7671, 0.3974], ["Ge", 0.4795, 0.9798, 0.416], ["Ge", 0.7575, 0.2598, 0.4126], ["Ge", 0.5111, 0.4961, 0.4174], ["Ge", 0.7807, 0.7621, 0.4144], ["Ge", 0.3745, 0.1253, 0.3715], ["Ge", 0.3804, 0.6097, 0.371], ["Ge", 0.8713, 0.1178, 0.3714], ["Ge", 0.8719, 0.6207, 0.3692], ["Si", 0.1391, 0.3594, 0.3753], ["Si", 0.1261, 0.879, 0.3583], ["Si", 0.6232, 0.3745, 0.3712], ["Si", 0.6264, 0.8692, 0.3749], ["Si", 0.2554, 0.0074, 0.3269], ["Si", 0.2457, 0.4919, 0.3316], ["Si", 0.7431, 0.9955, 0.3315], ["Si", 0.7452, 0.4963, 0.33], ["Ge", 0.0024, 0.25, 0.3321], ["Ge", 0.9966, 0.7441, 0.3269], ["Ge", 0.501, 0.25, 0.3304], ["Ge", 0.5038, 0.7464, 0.3315], ["Ge", 0.1264, 0.1236, 0.2879], ["Ge", 0.3736, 0.3764, 0.2879], ["Ge", 0.1264, 0.6236, 0.2879], ["Ge", 0.3736, 0.8764, 0.2879], ["Ge", 0.6264, 0.1236, 0.2879], ["Ge", 0.8736, 0.3764, 0.2879], ["Ge", 0.6264, 0.6236, 0.2879], ["Ge", 0.8736, 0.8764, 0.2879], ["Ge", 0.0014, 0.9986, 0.2458], ["Ge", 0.2486, 0.2514, 0.2458], ["Ge", 0.0014, 0.4986, 0.2458], ["Ge", 0.2486, 0.7514, 0.2458], ["Ge", 0.5014, 0.9986, 0.2458], ["Ge", 0.7486, 0.2514, 0.2458], ["Ge", 0.5014, 0.4986, 0.2458], ["Ge", 0.7486, 0.7514, 0.2458], ["Ge", 0.3736, 0.1236, 0.2047], ["Ge", 0.3736, 0.6236, 0.2047], ["Ge", 0.8736, 0.1236, 0.2047], ["Ge", 0.8736, 0.6236, 0.2047], ["Si", 0.1264, 0.3764, 0.2047], ["Si", 0.1264, 0.8764, 0.2047], ["Si", 0.6264, 0.3764, 0.2047], ["Si", 0.6264, 0.8764, 0.2047], ["Si", 0.2486, 0.9986, 0.1645], ["Si", 0.2486, 0.4986, 0.1645], ["Si", 0.7486, 0.9986, 0.1645], ["Si", 0.7486, 0.4986, 0.1645], ["Ge", 0.0014, 0.2514, 0.1645], ["Ge", 0.0014, 0.7514, 0.1645], ["Ge", 0.5014, 0.2514, 0.1645], ["Ge", 0.5014, 0.7514, 0.1645], ["Ge", 0.1264, 0.1236, 0.1234], ["Ge", 0.3736, 0.3764, 0.1234], ["Ge", 0.1264, 0.6236, 0.1234], ["Ge", 0.3736, 0.8764, 0.1234], ["Ge", 0.6264, 0.1236, 0.1234], ["Ge", 0.8736, 0.3764, 0.1234], ["Ge", 0.6264, 0.6236, 0.1234], ["Ge", 0.8736, 0.8764, 0.1234], ["Ge", 0.0017, 0.0015, 0.0799], ["Ge", 0.2479, 0.2534, 0.0792], ["Ge", 0.9996, 0.5066, 0.0798], ["Ge", 0.2392, 0.7561, 0.0812], ["Ge", 0.5007, 0.0029, 0.0806], ["Ge", 0.7472, 0.2519, 0.0797], ["Ge", 0.5044, 0.4969, 0.081], ["Ge", 0.7497, 0.7498, 0.0807], ["Ge", 0.3717, 0.1217, 0.0377], ["Ge", 0.3677, 0.6236, 0.0455], ["Ge", 0.8738, 0.1244, 0.0387], ["Ge", 0.8769, 0.6347, 0.0365], ["Si", 0.134, 0.3936, 0.039], ["Si", 0.1204, 0.879, 0.0371], ["Si", 0.6295, 0.3796, 0.0372], ["Si", 0.6325, 0.8824, 0.0413], ["Si", 0.2756, 0.9691, 0.9986], ["Si", 0.2821, 0.4953, 0.9973], ["Si", 0.7556, 0.9948, 0.9974], ["Si", 0.7783, 0.4822, 0.9983], ["Ge", 0.9918, 0.2768, 0.0023], ["Ge", 0.9737, 0.785, 0.9875], ["Ge", 0.481, 0.2693, 0.9964], ["Ge", 0.4842, 0.7619, 0.0082], ["O", 0.0734, 0.2952, 0.7785], ["Ga", 0.4347, 0.4388, 0.8019], ["O", 0.2147, 0.4123, 0.7179], ["Ga", 0.1097, 0.4196, 0.4885], ["Ga", 0.6682, 0.3043, 0.7639], ["O", 0.7916, 0.7104, 0.4647], ["O", 0.793, 0.934, 0.7522], ["O", 0.9514, 0.281, 0.8671], ["Ga", 0.1857, 0.4924, 0.8455], ["O", 0.7006, 0.9848, 0.8955], ["Ga", 0.7634, 0.2395, 0.5946], ["O", 0.7989, 0.3272, 0.7924], ["Ga", 0.9116, 0.6365, 0.4939], ["Ga", 0.364, 0.3303, 0.6994], ["Ga", 0.8503, 0.013, 0.8777], ["O", 0.8753, 0.3791, 0.9906], ["O", 0.6664, 0.5479, 0.6188], ["O", 0.4679, 0.979, 0.7527], ["O", 0.8541, 0.8996, 0.9822], ["O", 0.0038, 0.5218, 0.4588], ["Ga", 0.3098, 0.0069, 0.9091], ["Ga", 0.0289, 0.6693, 0.6965], ["O", 0.0864, 0.0653, 0.6515], ["Zr", 0.7248, 0.6861, 0.6537], ["O", 0.2125, 0.9097, 0.8785], ["O", 0.1418, 0.2004, 0.5785], ["O", 0.6293, 0.1426, 0.7617], ["Ga", 0.3596, 0.41, 0.4856], ["Ga", 0.2809, 0.7722, 0.8571], ["O", 0.2572, 0.1504, 0.8889], ["Zr", 0.7714, 0.5339, 0.5691], ["Ga", 0.1245, 0.3876, 0.6732], ["O", 0.3208, 0.1077, 0.456], ["O", 0.9999, 0.9078, 0.5932], ["O", 0.1836, 0.3467, 0.8686], ["O", 0.0764, 0.0794, 0.8139], ["O", 0.2484, 0.8876, 0.5918], ["Zr", 0.5126, 0.832, 0.7819], ["Ga", 0.8771, 0.7948, 0.5836], ["Ga", 0.0041, 0.1192, 0.6947], ["Ga", 0.7118, 0.0524, 0.7265], ["O", 0.8629, 0.7212, 0.6958], ["O", 0.8911, 0.7559, 0.7867], ["Ga", 0.6214, 0.6135, 0.9325], ["O", 0.8429, 0.1283, 0.7031], ["Ga", 0.1638, 0.5928, 0.5523], ["O", 0.2961, 0.6739, 0.5361], ["O", 0.5998, 0.5558, 0.5434], ["Zr", 0.2924, 0.314, 0.595], ["O", 0.4967, 0.5021, 0.4716], ["Zr", 0.5994, 0.4168, 0.6597], ["O", 0.8754, 0.6489, 0.6149], ["Ga", 0.0396, 0.6878, 0.7949], ["O", 0.4744, 0.003, 0.9051], ["Zr", 0.5618, 0.8559, 0.8772], ["O", 0.0007, 0.0541, 0.8943], ["Ga", 0.246, 0.1105, 0.6848], ["O", 0.1407, 0.7917, 0.8208], ["O", 0.9302, 0.4396, 0.5833], ["Ga", 0.3731, 0.9964, 0.5962], ["O", 0.2641, 0.6095, 0.8719], ["O", 0.877, 0.3686, 0.4253], ["O", 0.8009, 0.5055, 0.5047], ["O", 0.2359, 0.0203, 0.957], ["O", 0.5043, 0.322, 0.7718], ["Ga", 0.8389, 0.3595, 0.482], ["O", 0.706, 0.3499, 0.7137], ["O", 0.3422, 0.8838, 0.4251], ["O", 0.6274, 0.6084, 0.426], ["O", 0.262, 0.5616, 0.9562], ["O", 0.1106, 0.7844, 0.6712], ["O", 0.5382, 0.7717, 0.4953], ["O", 0.4961, 0.2418, 0.9453], ["Ga", 0.1982, 0.6902, 0.4822], ["Ga", 0.1356, 0.4545, 0.7652], ["O", 0.3772, 0.8691, 0.9912], ["Zr", 0.4716, 0.8998, 0.6903], ["O", 0.2567, 0.2637, 0.6597], ["O", 0.1617, 0.4267, 0.6208], ["O", 0.3457, 0.1863, 0.7255], ["Ga", 0.2296, 0.9761, 0.4586], ["O", 0.6769, 0.9558, 0.541], ["Ga", 0.015, 0.5396, 0.6179], ["O", 0.3701, 0.3834, 0.9932], ["O", 0.6417, 0.2377, 0.8885], ["O", 0.6673, 0.5609, 0.693], ["O", 0.996, 0.2853, 0.6846], ["O", 0.6729, 0.0744, 0.9698], ["O", 0.2716, 0.4505, 0.7992], ["Ga", 0.3051, 0.834, 0.5413], ["O", 0.6498, 0.8741, 0.8209], ["O", 0.6919, 0.3525, 0.5633], ["O", 0.4032, 0.7636, 0.9005], ["O", 0.4349, 0.3558, 0.8521], ["O", 0.5111, 0.9547, 0.623], ["O", 0.8275, 0.0757, 0.8251], ["O", 0.5656, 0.7567, 0.6707], ["Ga", 0.3683, 0.612, 0.9182], ["O", 0.4951, 0.5742, 0.7801], ["O", 0.8954, 0.8695, 0.4245], ["O", 0.1497, 0.4293, 0.5455], ["O", 0.2205, 0.8594, 0.4962], ["Ga", 0.5544, 0.9293, 0.508], ["O", 0.4182, 0.7671, 0.7306], ["O", 0.5049, 0.5065, 0.9123], ["O", 0.3995, 0.3445, 0.4349], ["O", 0.3213, 0.1661, 0.8019], ["O", 0.7348, 0.5298, 0.9567], ["Ga", 0.5315, 0.4165, 0.5615], ["O", 0.1331, 0.0906, 0.7267], ["Zr", 0.924, 0.2275, 0.8146], ["O", 0.6685, 0.1158, 0.6097], ["O", 0.1095, 0.6624, 0.5974], ["O", 0.8314, 0.6963, 0.5426], ["Ga", 0.1705, 0.1574, 0.7765], ["O", 0.461, 0.3987, 0.6109], ["O", 0.6049, 0.0221, 0.687], ["Ga", 0.3085, 0.2497, 0.8495], ["Ga", 0.1232, 0.8174, 0.6202], ["Ga", 0.8136, 0.9097, 0.808], ["Ga", 0.8325, 0.2926, 0.6876], ["O", 0.6545, 0.726, 0.8971], ["Ga", 0.078, 0.9395, 0.8459], ["Ga", 0.606, 0.1101, 0.9201], ["O", 0.7582, 0.326, 0.6411], ["Zr", 0.6265, 0.6297, 0.4869], ["Ga", 0.6521, 0.9565, 0.5923], ["O", 0.9155, 0.1862, 0.5835], ["O", 0.5111, 0.6722, 0.9673], ["Ga", 0.53, 0.3468, 0.8993], ["O", 0.06, 0.5325, 0.8138], ["O", 0.0613, 0.6669, 0.5147], ["O", 0.4192, 0.8243, 0.8301], ["O", 0.3919, 0.1558, 0.6045], ["O", 0.9186, 0.8818, 0.8509], ["O", 0.7479, 0.8412, 0.6146], ["Ga", 0.0359, 0.0815, 0.6003], ["O", 0.076, 0.6162, 0.7455], ["O", 0.4526, 0.4694, 0.6957], ["O", 0.4212, 0.9472, 0.5446], ["O", 0.5129, 0.2574, 0.6723], ["O", 0.3923, 0.3626, 0.5381], ["Zr", 0.5204, 0.6187, 0.7238], ["O", 0.3336, 0.987, 0.6672], ["O", 0.153, 0.7218, 0.4324], ["O", 0.5484, 0.0054, 0.4607], ["O", 0.2406, 0.5276, 0.4791], ["Zr", 0.0795, 0.2137, 0.9008], ["Ga", 0.457, 0.1503, 0.7641], ["Ga", 0.0202, 0.3124, 0.5607], ["O", 0.0841, 0.0268, 0.4429], ["Ga", 0.8014, 0.7685, 0.7425], ["O", 0.7265, 0.2555, 0.4638], ["O", 0.644, 0.7375, 0.7504], ["O", 0.0521, 0.2487, 0.9559], ["Ga", 0.5355, 0.1252, 0.6427], ["O", 0.2123, 0.3011, 0.4739], ["O", 0.0148, 0.5226, 0.6713], ["O", 0.978, 0.3201, 0.5074]]}, "structure_after_r2scan": {"lattice_angstrom": [[11.229, 0.0, 0.0], [0.0, 11.229, 0.0], [0.0, 0.0, 34.129]], "sites_fractional": [["Ge", 0.9956, 0.971, 0.4048], ["Ge", 0.2749, 0.2423, 0.4263], ["Ge", 0.9858, 0.481, 0.4073], ["Ge", 0.2552, 0.766, 0.3958], ["Ge", 0.4785, 0.9757, 0.4138], ["Ge", 0.7573, 0.2611, 0.4111], ["Ge", 0.5075, 0.4947, 0.416], ["Ge", 0.7786, 0.7607, 0.4127], ["Ge", 0.3748, 0.1244, 0.3717], ["Ge", 0.379, 0.6096, 0.3709], ["Ge", 0.8716, 0.1176, 0.3717], ["Ge", 0.8724, 0.6215, 0.3685], ["Si", 0.1372, 0.3616, 0.3757], ["Si", 0.1256, 0.8812, 0.3582], ["Si", 0.6225, 0.3744, 0.3708], ["Si", 0.6255, 0.8671, 0.3746], ["Si", 0.2559, 0.0078, 0.3266], ["Si", 0.2453, 0.4922, 0.3311], ["Si", 0.7433, 0.995, 0.3312], ["Si", 0.7454, 0.4963, 0.3294], ["Ge", 0.0019, 0.2505, 0.3318], ["Ge", 0.9975, 0.7456, 0.3264], ["Ge", 0.5006, 0.2493, 0.3297], ["Ge", 0.5032, 0.7459, 0.331], ["Ge", 0.1264, 0.1236, 0.2879], ["Ge", 0.3736, 0.3764, 0.2879], ["Ge", 0.1264, 0.6236, 0.2879], ["Ge", 0.3736, 0.8764, 0.2879], ["Ge", 0.6264, 0.1236, 0.2879], ["Ge", 0.8736, 0.3764, 0.2879], ["Ge", 0.6264, 0.6236, 0.2879], ["Ge", 0.8736, 0.8764, 0.2879], ["Ge", 0.0014, 0.9986, 0.2458], ["Ge", 0.2486, 0.2514, 0.2458], ["Ge", 0.0014, 0.4986, 0.2458], ["Ge", 0.2486, 0.7514, 0.2458], ["Ge", 0.5014, 0.9986, 0.2458], ["Ge", 0.7486, 0.2514, 0.2458], ["Ge", 0.5014, 0.4986, 0.2458], ["Ge", 0.7486, 0.7514, 0.2458], ["Ge", 0.3736, 0.1236, 0.2047], ["Ge", 0.3736, 0.6236, 0.2047], ["Ge", 0.8736, 0.1236, 0.2047], ["Ge", 0.8736, 0.6236, 0.2047], ["Si", 0.1264, 0.3764, 0.2047], ["Si", 0.1264, 0.8764, 0.2047], ["Si", 0.6264, 0.3764, 0.2047], ["Si", 0.6264, 0.8764, 0.2047], ["Si", 0.2486, 0.9986, 0.1645], ["Si", 0.2486, 0.4986, 0.1645], ["Si", 0.7486, 0.9986, 0.1645], ["Si", 0.7486, 0.4986, 0.1645], ["Ge", 0.0014, 0.2514, 0.1645], ["Ge", 0.0014, 0.7514, 0.1645], ["Ge", 0.5014, 0.2514, 0.1645], ["Ge", 0.5014, 0.7514, 0.1645], ["Ge", 0.1264, 0.1236, 0.1234], ["Ge", 0.3736, 0.3764, 0.1234], ["Ge", 0.1264, 0.6236, 0.1234], ["Ge", 0.3736, 0.8764, 0.1234], ["Ge", 0.6264, 0.1236, 0.1234], ["Ge", 0.8736, 0.3764, 0.1234], ["Ge", 0.6264, 0.6236, 0.1234], ["Ge", 0.8736, 0.8764, 0.1234], ["Ge", 0.9968, 0.0052, 0.0806], ["Ge", 0.2458, 0.255, 0.0794], ["Ge", 0.0002, 0.5059, 0.0807], ["Ge", 0.2398, 0.7552, 0.0823], ["Ge", 0.4985, 0.004, 0.0808], ["Ge", 0.7454, 0.2533, 0.0801], ["Ge", 0.502, 0.4988, 0.0815], ["Ge", 0.7446, 0.7548, 0.0814], ["Ge", 0.3694, 0.1238, 0.0376], ["Ge", 0.3651, 0.6232, 0.0451], ["Ge", 0.8713, 0.1282, 0.038], ["Ge", 0.8652, 0.6254, 0.039], ["Si", 0.1308, 0.3933, 0.0384], ["Si", 0.1251, 0.8855, 0.0393], ["Si", 0.6246, 0.3792, 0.0374], ["Si", 0.6263, 0.8823, 0.0403], ["Si", 0.2744, 0.9735, 0.9986], ["Si", 0.2767, 0.4957, 0.9978], ["Si", 0.7525, 0.9962, 0.999], ["Si", 0.7689, 0.479, 0.9982], ["Ge", 0.987, 0.2809, 0.0023], ["Ge", 0.9595, 0.7937, 0.0051], ["Ge", 0.4753, 0.2733, 0.9972], ["Ge", 0.4775, 0.7623, 0.0076], ["O", 0.0674, 0.3, 0.779], ["Ga", 0.4286, 0.4426, 0.8024], ["O", 0.2036, 0.4163, 0.7179], ["Ga", 0.106, 0.4206, 0.4888], ["Ga", 0.6585, 0.3058, 0.7638], ["O", 0.7863, 0.7094, 0.4635], ["O", 0.7817, 0.9366, 0.7519], ["O", 0.9445, 0.2833, 0.867], ["Ga", 0.1799, 0.498, 0.846], ["O", 0.6934, 0.9875, 0.8942], ["Ga", 0.7514, 0.2416, 0.5945], ["O", 0.7934, 0.3251, 0.7905], ["Ga", 0.9052, 0.6379, 0.4935], ["Ga", 0.3522, 0.3327, 0.6994], ["Ga", 0.8437, 0.0156, 0.8773], ["O", 0.871, 0.3827, 0.9889], ["O", 0.6557, 0.552, 0.6178], ["O", 0.4591, 0.9804, 0.753], ["O", 0.8543, 0.8951, 0.984], ["O", 0.0007, 0.5224, 0.4587], ["Ga", 0.3041, 0.0107, 0.9095], ["Ga", 0.0178, 0.6727, 0.6963], ["O", 0.0735, 0.0696, 0.6514], ["Zr", 0.7125, 0.6895, 0.653], ["O", 0.2077, 0.9158, 0.8778], ["O", 0.1303, 0.2024, 0.5787], ["O", 0.6186, 0.1447, 0.7613], ["Ga", 0.3549, 0.4119, 0.4842], ["Ga", 0.274, 0.7752, 0.8581], ["O", 0.2518, 0.1545, 0.8891], ["Zr", 0.7631, 0.5366, 0.5685], ["Ga", 0.1131, 0.3912, 0.6732], ["O", 0.3122, 0.1114, 0.4553], ["O", 0.9873, 0.9114, 0.593], ["O", 0.1758, 0.3496, 0.8672], ["O", 0.069, 0.0833, 0.8135], ["O", 0.2353, 0.8938, 0.5902], ["Zr", 0.5051, 0.8325, 0.7822], ["Ga", 0.8647, 0.7983, 0.5831], ["Ga", 0.9918, 0.1242, 0.6946], ["Ga", 0.7006, 0.0543, 0.7261], ["O", 0.8514, 0.7232, 0.6953], ["O", 0.8844, 0.7603, 0.7859], ["Ga", 0.614, 0.6143, 0.9322], ["O", 0.8303, 0.1318, 0.7025], ["Ga", 0.1606, 0.5941, 0.5519], ["O", 0.297, 0.6723, 0.5421], ["O", 0.5941, 0.5577, 0.5422], ["Zr", 0.2805, 0.3184, 0.5937], ["O", 0.492, 0.5035, 0.4706], ["Zr", 0.586, 0.4196, 0.6584], ["O", 0.8637, 0.6525, 0.6143], ["Ga", 0.0328, 0.6924, 0.7948], ["O", 0.4685, 0.0067, 0.9051], ["Zr", 0.5553, 0.8587, 0.8775], ["O", 0.9951, 0.0568, 0.8932], ["Ga", 0.2336, 0.1136, 0.6849], ["O", 0.1335, 0.7957, 0.821], ["O", 0.9213, 0.4424, 0.5831], ["Ga", 0.3612, 0.0016, 0.5933], ["O", 0.2568, 0.6135, 0.8734], ["O", 0.8749, 0.3715, 0.4244], ["O", 0.7963, 0.5063, 0.5043], ["O", 0.2304, 0.0234, 0.9572], ["O", 0.495, 0.3245, 0.7719], ["Ga", 0.8357, 0.3614, 0.4807], ["O", 0.6919, 0.3526, 0.7135], ["O", 0.3394, 0.8826, 0.4238], ["O", 0.6213, 0.6107, 0.4251], ["O", 0.2539, 0.5669, 0.9573], ["O", 0.0975, 0.7868, 0.6697], ["O", 0.532, 0.7732, 0.4946], ["O", 0.4946, 0.2419, 0.946], ["Ga", 0.1849, 0.6912, 0.4792], ["Ga", 0.1286, 0.459, 0.7658], ["O", 0.3717, 0.8702, 0.9904], ["Zr", 0.4591, 0.9019, 0.6912], ["O", 0.2446, 0.2664, 0.6599], ["O", 0.1524, 0.4302, 0.621], ["O", 0.335, 0.1891, 0.7259], ["Ga", 0.2291, 0.9755, 0.4576], ["O", 0.6657, 0.9586, 0.5408], ["Ga", 0.0054, 0.544, 0.6174], ["O", 0.3661, 0.3864, 0.9896], ["O", 0.6337, 0.2395, 0.8877], ["O", 0.6544, 0.5624, 0.6915], ["O", 0.9831, 0.2897, 0.6842], ["O", 0.677, 0.0715, 0.9681], ["O", 0.266, 0.4589, 0.7992], ["Ga", 0.2994, 0.8306, 0.541], ["O", 0.6428, 0.8742, 0.8207], ["O", 0.6821, 0.3554, 0.5632], ["O", 0.3951, 0.7702, 0.901], ["O", 0.4288, 0.3584, 0.8521], ["O", 0.4959, 0.9593, 0.6221], ["O", 0.8201, 0.078, 0.8247], ["O", 0.5523, 0.7588, 0.6704], ["Ga", 0.3641, 0.6195, 0.921], ["O", 0.4907, 0.5768, 0.7801], ["O", 0.8934, 0.8665, 0.4232], ["O", 0.1434, 0.4292, 0.5464], ["O", 0.222, 0.8521, 0.4941], ["Ga", 0.5463, 0.9314, 0.5065], ["O", 0.4089, 0.7687, 0.7314], ["O", 0.4982, 0.5086, 0.9117], ["O", 0.3959, 0.3487, 0.4328], ["O", 0.3132, 0.1685, 0.802], ["O", 0.728, 0.5355, 0.9575], ["Ga", 0.5221, 0.4209, 0.5607], ["O", 0.1203, 0.0967, 0.7266], ["Zr", 0.9184, 0.2295, 0.8145], ["O", 0.6556, 0.1183, 0.6094], ["O", 0.0968, 0.6659, 0.5959], ["O", 0.8237, 0.6986, 0.5419], ["Ga", 0.1631, 0.1617, 0.7762], ["O", 0.451, 0.4035, 0.6102], ["O", 0.5931, 0.0234, 0.6867], ["Ga", 0.3018, 0.2532, 0.8495], ["Ga", 0.1127, 0.82, 0.6188], ["Ga", 0.8057, 0.9122, 0.808], ["Ga", 0.8193, 0.2967, 0.6877], ["O", 0.6471, 0.7283, 0.8972], ["Ga", 0.0712, 0.9441, 0.8463], ["Ga", 0.6008, 0.1124, 0.9204], ["O", 0.7449, 0.328, 0.641], ["Zr", 0.6208, 0.6316, 0.4856], ["Ga", 0.6379, 0.9593, 0.5919], ["O", 0.9035, 0.1891, 0.5834], ["O", 0.4981, 0.6739, 0.9651], ["Ga", 0.5229, 0.3486, 0.9], ["O", 0.0542, 0.5377, 0.8138], ["O", 0.0556, 0.668, 0.5143], ["O", 0.4129, 0.824, 0.8304], ["O", 0.378, 0.1599, 0.6036], ["O", 0.9121, 0.8846, 0.8505], ["O", 0.7339, 0.8433, 0.6136], ["Ga", 0.0239, 0.0841, 0.6001], ["O", 0.0681, 0.6219, 0.7452], ["O", 0.4408, 0.4716, 0.6954], ["O", 0.4109, 0.9493, 0.5428], ["O", 0.4994, 0.2597, 0.6713], ["O", 0.3841, 0.3654, 0.5375], ["Zr", 0.5108, 0.6205, 0.7235], ["O", 0.3215, 0.9891, 0.6689], ["O", 0.146, 0.7162, 0.429], ["O", 0.5413, 0.007, 0.4594], ["O", 0.2363, 0.5336, 0.482], ["Zr", 0.0736, 0.2174, 0.9006], ["Ga", 0.4471, 0.1519, 0.7644], ["Ga", 0.0103, 0.3147, 0.5607], ["O", 0.079, 0.0188, 0.4449], ["Ga", 0.7924, 0.7712, 0.7423], ["O", 0.725, 0.2561, 0.4622], ["O", 0.6353, 0.7398, 0.7492], ["O", 0.0454, 0.2515, 0.9553], ["Ga", 0.5217, 0.1267, 0.6422], ["O", 0.2112, 0.3081, 0.4724], ["O", 0.0044, 0.5267, 0.6709], ["O", 0.9731, 0.3224, 0.5073]]}, "definitions": "The barrier for holes is the channel's valence edge less the insulator's, and that for electrons is the insulator's conduction edge less the channel's. By our own rule, the glass's valence edge passes over one filled level for every 20 anions, which in oxides usually puts it 0.2 to 0.7 eV under the highest, and with nitrogen can put it further. Its conduction edge passes over up to as many empty levels that are spread over fewer than ten atoms.", "run_times": ["r²SCAN and HSE06 on the channel's crystal in our DFT code (8 atoms): 227 s on 16 vCPUs (AMD EPYC).", "melt, quench and vibrations of the glass with PET-MAD, 6 runs (117 atoms): 2,547 to 2,969 s each on 4 vCPUs (AMD EPYC).", "r²SCAN relaxation of the glass in our DFT code, 6 runs (117 atoms): 190 to 483 s each on 16 vCPUs (AMD EPYC, Intel Xeon).", "levels of the glass in our DFT code, once with HSE06 and twice with dielectric-dependent PBE0, 6 runs (117 atoms): 322 to 690 s each on 16 vCPUs (AMD EPYC, Intel Xeon).", "melt and quench of the insulator on the channel with PET-MAD, 10 runs (247 atoms): 619 to 1,587 s each on 16 vCPUs (AMD EPYC, Intel Xeon).", "r²SCAN relaxation of the stack in our DFT code, 10 runs (247 atoms): 268 to 1,060 s each on 16 vCPUs (Intel Xeon)."]}